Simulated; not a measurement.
{"formula": "AgFeO3", "space_group": "R-3", "property": "magnetic moments under pressure", "method": {"name": "r²SCAN+U (U = 2.5 eV on Fe), from cells of slightly less and more volume with the shape and atoms relaxed, at 0 K", "program": "dft", "known_error": "In our tests of r²SCAN on three strongly magnetic metals, the net moment's fall with pressure was within 12% of the measured one in two of them, but three times too small in YFe₂, and in 29 crystals whose d ln m/d ln V was 1 or more, another meta-GGA found no magnetic order in half, and typically differed by a factor of two in the rest."}, "notes": ["The remaining notes are on the crystal's structure and ground state.", "r²SCAN+U can choose the wrong magnetic order, or give one to a crystal that really has none."], "caution": "Some of these results are doubtful; see the notes after them.", "values": {"log_moment_slope_with_log_volume": -0.12, "hydrostatic_bulk_modulus_GPa": 165}, "structure": {"cell": {"a": 5.177, "c": 14.594}, "sites": [["Ag", "6c", 0, 0, 0.1477], ["Fe", "6c", 0, 0, 0.3473], ["O", "18f", 0.0161, 0.3772, 0.9245]], "relaxed_in": "r²SCAN+U (U = 2.5 eV on Fe)", "starting_structure": "a calculated one from the Open Quantum Materials Database"}, "ground_state": {"method": "r²SCAN+U", "program": "dft", "energy_above_hull_meV_per_atom": 131, "magnetic_order": "ferrimagnetic"}, "notes_on_the_results": {"notes": ["With 2% less and more volume (steps of 0.02 in ln V), and the shape and atoms relaxed, in the same magnetic order, the pressure changes by +3.50 and −3.10 GPa, which is a bulk modulus of 165 GPa. Each 1% of volume changes a by 0.25% and c by 0.49%.", "The integral of the spin density's size, which is 1.06 μB per atom, changes by +0.03% when squeezed and by −0.46% when stretched, so d ln m/d ln V is −0.12. The net moment doesn't change.", "Its elastic constants didn't settle whether the structure is mechanically stable, and these results are for it with its symmetry kept.", "The remaining notes are on the crystal's structure and ground state.", "The gap depends on the magnetic order: on the k-points of the final runs in r²SCAN+U, an order with opposed spins at +14.1 meV per Ag or Fe atom has a gap of about 0.4 eV, where the given order has none.", "The crystal comes out as a metal with its U, which suits insulators: a U favours moments, and an order of charges or orbitals that would open a gap can be missed."]}, "run_times": {"this_property": ["r²SCAN+U relaxation in a fixed cell, 7 runs (10 atoms, 800 k-points, spin-polarised): from 10 s (2 steps) to 45 s (5 steps) on 16 vCPUs, summing to 3.3 min."]}}